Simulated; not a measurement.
{"material": "amorphous SiO₂/largely crystalline HfO₂ with an oxide layer of 50% Ga and 50% Mo", "family": "dipole layers between amorphous silica and largely crystalline hafnia", "design": {"dopant": "Ga", "codopant": "Mo", "share": 50}, "added_cations_1e14_per_cm2": {"Ga": 3.63, "Mo": 3.63}, "method": "Learned potentials made this structure. NEP89 quenched the two films, and PET-MAD relaxed them, and then, with every mass set to 25 u, melted the middle of the stack at 5000 K, held it at 3200 K for 4.5 ps, cooled it to 1400 K in 9 ps and then to 100 K, and relaxed it. r²SCAN at 500 eV (PAW, Γ point, dipole correction) then relaxed it for up to 12 steps, towards 0.12 eV/Å. Atoms tagged 0 stayed where the potentials put them, and those tagged 2 moved as one body. The undoped stacks' and crystalline oxides' values were calculated beforehand in the DFT code, with the same PAW files. A threshold shift is the vacuum step of a blank, which is the same stack with a layer of HfO₂, less this stack's.", "check_against_measurements": "This method missed its check: for six elements, differences between mean shifts were 0.32 V off, where 0.25 was allowed and predicting no change gives 0.44. That supports a large change's direction, and not its size. The other quantities are unchecked. No measured shift was compared for Ga. No measured shift was compared for Mo.", "limits": "There is no silicon channel, gate metal or fixed charge, and the layer was put at the interface by hand. The potentials have no explicit long-range electrostatics. PET-MAD's energies favour large dipoles more than r²SCAN's do, so it probably exaggerates differences between layers. The slab's free faces can set its gap. The melt's height is fixed by an assumed volume for each oxide, which the added thickness mostly repeats.", "note": "This is one small glass. Its step scatters from glass to glass by 0.6 to 1.2 V, depending on the layer, so only the mean of many is a prediction. A state's shares are as the DFT code divides it among the atoms, and another division would give other shares.", "zero_of_the_shifts": "The blank only adds HfO₂ to HfO₂, which should shift nothing, yet its vacuum step lies 0.26 ± 0.05 V from that of the stack with no layer, for an unknown cause. So the zero of these shifts is unsure by about that much, and those from the blank were mostly more negative than the measured ones.", "threshold_shift_of_all_cells_V": {"mean": -0.004, "standard_error": 0.075, "cells": 128, "mean_from_the_stack_with_no_layer": 0.261}, "r2SCAN": {"vacuum_step_hafnia_less_silica_eV": -1.075, "slab_gap_eV": 2.395, "highest_filled_state_shares": {"Si": 0.0, "O": 0.95, "Hf": 0.04, "Mo": 0.0, "Ga": 0.0}, "lowest_empty_state_shares": {"Si": 0.02, "O": 0.38, "Hf": 0.01, "Mo": 0.59, "Ga": 0.0}, "threshold_shift_V": -0.344, "largest_force_left_eV_per_angstrom": 0.102, "dopants": {"Ga": {"effective_coordination_number": 4.06, "oxygen_bond_angstrom": 1.864, "share_of_its_oxygens_on_Si": 0.14, "share_of_its_oxygens_on_Hf": 0.5}, "Mo": {"effective_coordination_number": 4.02, "oxygen_bond_angstrom": 1.796, "share_of_its_oxygens_on_Si": 0.35, "share_of_its_oxygens_on_Hf": 0.18}}, "Si_O_Si_bridges": 42, "oxygens_on_one_Si": 12, "O_O_bonds": 0}, "structure_from_the_learned_potentials": {"cell_angstrom": [10.5, 10.5, 29.0], "elements": "Si O O Si Si Si Si O O Si Si O Si O O O O O O Si O O Si O O O O Si O Si O Si O O O O O O Si O O O Si O Si O Si Si O Si O Si Si O O Si O O O O O O O Si O Si O O O O O O O O O Hf Hf Hf O O O Hf O Hf O Hf O Hf Hf Hf O O O Hf O O Hf Hf O O Hf Hf O O O Hf O O Hf O O Hf O O O O O Hf Hf O O Hf O O Hf O O Hf Hf O O O O O O O O O O O Hf O O O O Mo O O O O O Ga O Ga Ga Mo O O Mo O O O O O O Mo O Ga O O", "tags": "00011000001101010111011001100101111101110100111110001101111001001010101012121222221222212211211211212121112211121121212211221222211121121121112211111111111111111111111111", "positions_angstrom": [[0.76, 0.581, 5.702], [4.452, 4.374, 7.868], [8.65, 3.185, 6.591], [3.295, 1.32, 10.97], [10.03, 4.896, 10.243], [4.683, 7.5, 6.401], [5.706, 1.906, 5.794], [0.191, 9.733, 6.408], [2.17, 0.05, 5.049], [8.631, 1.666, 6.002], [6.186, 7.052, 10.352], [4.628, 6.812, 10.021], [9.533, 9.768, 7.551], [0.049, 2.213, 13.228], [4.379, 6.017, 5.788], [0.741, 4.115, 11.02], [1.183, 1.844, 6.627], [9.752, 1.948, 10.428], [8.769, 4.684, 11.2], [5.16, 1.149, 13.134], [5.341, 3.475, 5.53], [5.714, 10.353, 9.335], [8.026, 5.616, 12.269], [3.704, 10.429, 7.304], [3.813, 7.754, 7.757], [4.684, 5.211, 14.001], [10.479, 6.487, 10.237], [9.352, 4.511, 7.195], [2.787, 3.875, 5.891], [2.233, 4.514, 11.645], [4.206, 8.718, 5.411], [3.161, 7.408, 16.975], [10.16, 10.019, 9.035], [7.371, 4.673, 13.424], [4.134, 0.373, 14.151], [6.078, 0.225, 12.15], [7.197, 1.58, 5.251], [6.359, 8.503, 10.971], [3.203, 4.347, 8.946], [8.956, 6.685, 13.015], [8.646, 0.603, 7.244], [3.389, 4.064, 10.534], [1.56, 3.396, 6.838], [2.054, 3.38, 8.384], [3.321, 7.164, 9.145], [2.407, 4.033, 13.163], [1.256, 7.207, 10.933], [0.33, 1.799, 11.665], [2.187, 8.056, 9.883], [7.62, 7.162, 7.55], [9.89, 1.242, 5.008], [4.726, 0.668, 8.334], [6.504, 10.064, 10.748], [3.747, 1.408, 9.426], [8.622, 8.436, 7.547], [9.575, 0.293, 10.33], [7.123, 6.825, 9.047], [1.862, 1.972, 11.245], [4.311, 1.977, 12.009], [9.582, 4.357, 8.791], [0.354, 4.46, 6.559], [0.078, 0.135, 11.642], [4.675, 0.869, 5.074], [4.265, 4.461, 6.243], [8.05, 10.406, 10.499], [3.661, 10.243, 5.679], [2.52, 5.807, 8.808], [8.454, 5.859, 6.966], [2.241, 6.132, 11.61], [5.608, 1.663, 7.411], [6.667, 6.1, 11.532], [6.298, 7.531, 6.663], [2.34, 5.216, 19.958], [6.634, 1.512, 23.989], [7.529, 8.494, 20.322], [5.196, 1.511, 22.463], [1.078, 1.55, 18.624], [10.451, 5.006, 22.459], [6.308, 10.26, 22.176], [9.079, 5.005, 23.927], [3.782, 6.766, 21.984], [10.446, 1.51, 22.46], [5.362, 10.202, 18.548], [5.193, 8.512, 22.469], [3.78, 10.264, 21.981], [7.781, 10.259, 23.561], [9.04, 3.25, 21.976], [3.354, 7.016, 19.918], [7.784, 6.758, 23.562], [7.784, 3.255, 23.559], [4.931, 1.619, 20.245], [2.418, 8.73, 19.951], [3.822, 8.516, 23.941], [0.891, 4.988, 18.528], [7.688, 4.783, 20.269], [9.034, 6.76, 21.977], [3.594, 10.318, 19.818], [6.293, 8.386, 18.773], [1.382, 8.511, 23.988], [10.164, 3.246, 18.298], [2.531, 6.76, 23.566], [8.844, 3.129, 19.819], [6.317, 3.259, 22.168], [9.827, 6.463, 18.26], [10.06, 8.368, 20.236], [5.961, 1.668, 18.488], [1.067, 3.258, 22.168], [6.64, 5.007, 23.989], [3.495, 3.401, 19.892], [1.183, 1.384, 16.189], [9.142, 2.571, 15.698], [2.533, 3.258, 23.562], [9.46, 0.046, 14.885], [10.478, 10.278, 18.303], [1.06, 6.76, 22.175], [10.171, 1.469, 20.286], [1.058, 10.261, 22.175], [8.664, 6.652, 19.942], [2.529, 10.262, 23.565], [9.074, 8.51, 23.932], [3.306, 3.354, 15.43], [3.121, 0.324, 15.987], [3.824, 1.511, 23.938], [3.789, 3.257, 21.98], [10.139, 8.341, 17.564], [6.309, 6.761, 22.178], [1.387, 5.008, 23.988], [10.445, 8.511, 22.461], [5.2, 5.008, 22.465], [8.59, 5.464, 15.698], [2.158, 3.308, 18.385], [6.248, 4.158, 16.032], [9.03, 10.261, 21.974], [4.924, 8.411, 20.348], [8.263, 8.989, 18.032], [6.634, 8.51, 23.991], [4.999, 3.498, 18.498], [10.154, 7.943, 15.713], [1.382, 1.514, 23.99], [7.499, 3.37, 18.124], [8.99, 10.081, 19.827], [1.902, 6.942, 17.94], [3.828, 5.009, 23.933], [9.074, 1.505, 23.934], [1.604, 10.352, 14.223], [6.249, 5.461, 14.659], [5.997, 2.179, 14.029], [3.096, 10.238, 11.45], [3.275, 6.283, 15.795], [1.228, 4.63, 16.326], [6.342, 7.099, 15.094], [9.75, 6.498, 14.669], [7.708, 1.267, 19.503], [6.227, 4.844, 19.091], [5.054, 2.792, 15.45], [2.32, 4.908, 14.972], [2.381, 1.518, 20.2], [6.958, 6.48, 18.576], [10.31, 1.474, 14.95], [3.277, 8.269, 13.443], [4.849, 5.165, 20.343], [4.904, 1.394, 16.642], [4.402, 7.319, 18.062], [0.969, 5.847, 14.173], [2.746, 0.429, 18.007], [2.206, 9.391, 12.848], [3.07, 8.876, 16.321], [8.214, 3.956, 16.544], [10.195, 4.957, 20.283], [0.91, 8.272, 12.126]]}, "structure_after_r2SCAN": {"cell_angstrom": [10.5, 10.5, 29.0], "elements": "Si O O Si Si Si Si O O Si Si O Si O O O O O O Si O O Si O O O O Si O Si O Si O O O O O O Si O O O Si O Si O Si Si O Si O Si Si O O Si O O O O O O O Si O Si O O O O O O O O O Hf Hf Hf O O O Hf O Hf O Hf O Hf Hf Hf O O O Hf O O Hf Hf O O Hf Hf O O O Hf O O Hf O O Hf O O O O O Hf Hf O O Hf O O Hf O O Hf Hf O O O O O O O O O O O Hf O O O O Mo O O O O O Ga O Ga Ga Mo O O Mo O O O O O O Mo O Ga O O", "tags": "00011000001101010111011001100101111101110100111110001101111001001010101012121222221222212211211211212121112211121121212211221222211121121121112211111111111111111111111111", "positions_angstrom": [[0.76, 0.581, 5.702], [4.452, 4.374, 7.868], [8.65, 3.185, 6.591], [3.289, 1.212, 10.947], [10.045, 4.875, 10.254], [4.683, 7.5, 6.401], [5.706, 1.906, 5.794], [0.191, 9.733, 6.408], [2.17, 0.05, 5.049], [8.631, 1.666, 6.002], [6.196, 7.015, 10.335], [4.62, 6.878, 10.04], [9.533, 9.768, 7.551], [0.118, 1.952, 13.299], [4.379, 6.017, 5.788], [0.794, 4.093, 10.94], [1.183, 1.844, 6.627], [9.785, 1.911, 10.477], [8.78, 4.592, 11.193], [5.105, 0.97, 13.076], [5.341, 3.475, 5.53], [5.621, 10.225, 9.296], [7.91, 5.422, 12.244], [3.704, 10.429, 7.304], [3.813, 7.754, 7.757], [4.615, 4.661, 14.277], [10.465, 6.481, 10.331], [9.352, 4.511, 7.195], [2.787, 3.875, 5.891], [2.248, 4.474, 11.598], [4.206, 8.718, 5.411], [2.952, 7.051, 16.849], [10.177, 10.023, 9.014], [7.177, 4.371, 13.257], [4.021, 0.057, 13.922], [6.091, 0.159, 12.072], [7.197, 1.58, 5.251], [6.516, 8.446, 10.951], [3.212, 4.33, 8.941], [8.769, 6.437, 13.128], [8.646, 0.603, 7.244], [3.42, 4.029, 10.518], [1.56, 3.396, 6.838], [2.054, 3.38, 8.384], [3.315, 7.164, 9.138], [2.47, 3.88, 13.064], [1.282, 7.196, 10.97], [0.312, 1.558, 11.719], [2.154, 8.021, 9.854], [7.62, 7.162, 7.55], [9.89, 1.242, 5.008], [4.726, 0.668, 8.334], [6.495, 10.005, 10.665], [3.767, 1.425, 9.42], [8.622, 8.436, 7.547], [9.509, 0.286, 10.273], [7.111, 6.774, 9.022], [1.82, 1.769, 11.244], [4.28, 1.882, 12.006], [9.582, 4.357, 8.791], [0.354, 4.46, 6.559], [-0.117, -0.041, 11.625], [4.675, 0.869, 5.074], [4.265, 4.461, 6.243], [7.959, 10.5, 10.266], [3.661, 10.243, 5.679], [2.537, 5.791, 8.817], [8.454, 5.859, 6.966], [2.249, 6.09, 11.642], [5.608, 1.663, 7.411], [6.614, 5.983, 11.466], [6.298, 7.531, 6.663], [2.184, 4.681, 19.711], [6.454, 0.876, 23.904], [7.348, 7.873, 20.245], [5.016, 0.875, 22.378], [0.885, 0.913, 18.586], [10.272, 4.37, 22.374], [6.128, 9.624, 22.091], [8.899, 4.369, 23.842], [3.602, 6.13, 21.899], [10.266, 0.874, 22.375], [5.194, 9.603, 18.416], [5.014, 7.876, 22.384], [3.6, 9.628, 21.896], [7.602, 9.623, 23.476], [8.861, 2.614, 21.891], [3.203, 6.448, 19.843], [7.604, 6.122, 23.476], [7.605, 2.619, 23.474], [4.763, 0.996, 20.156], [2.253, 8.136, 19.942], [3.643, 7.88, 23.856], [0.66, 4.322, 18.423], [7.495, 4.164, 20.194], [8.854, 6.124, 21.891], [3.444, 9.706, 19.746], [6.157, 7.796, 18.638], [1.202, 7.875, 23.903], [9.964, 2.617, 18.202], [2.352, 6.124, 23.48], [8.674, 2.51, 19.764], [6.137, 2.623, 22.083], [9.618, 5.787, 18.201], [9.893, 7.713, 20.127], [5.812, 1.043, 18.422], [0.888, 2.622, 22.083], [6.46, 4.371, 23.904], [3.312, 2.788, 19.806], [0.979, 0.898, 16.251], [8.946, 2.009, 15.617], [2.353, 2.622, 23.477], [9.456, -0.425, 14.628], [10.289, 9.66, 18.259], [0.881, 6.124, 22.09], [9.992, 0.862, 20.219], [0.879, 9.625, 22.09], [8.447, 6.043, 19.866], [2.349, 9.626, 23.48], [8.895, 7.874, 23.846], [3.03, 2.827, 15.377], [2.984, -0.057, 15.972], [3.644, 0.875, 23.852], [3.61, 2.621, 21.895], [10.146, 7.683, 17.614], [6.129, 6.125, 22.092], [1.208, 4.372, 23.903], [10.266, 7.875, 22.376], [5.02, 4.372, 22.379], [8.342, 4.891, 15.61], [1.962, 2.657, 18.338], [6.127, 3.72, 16.122], [8.851, 9.625, 21.889], [4.779, 7.806, 20.245], [8.106, 8.319, 17.986], [6.455, 7.874, 23.906], [4.816, 2.872, 18.42], [10.074, 7.392, 15.749], [1.202, 0.878, 23.905], [7.338, 2.713, 18.083], [8.789, 9.441, 19.738], [1.614, 6.728, 17.744], [3.648, 4.373, 23.848], [8.894, 0.869, 23.849], [1.652, 10.035, 14.277], [6.246, 5.033, 14.711], [5.875, 1.89, 14.118], [3.211, 10.103, 11.36], [2.967, 5.944, 15.631], [1.091, 4.207, 16.349], [6.248, 6.681, 15.087], [9.574, 6.01, 14.708], [7.534, 0.618, 19.442], [6.034, 4.213, 19.015], [4.846, 2.476, 15.498], [2.157, 4.461, 14.917], [2.218, 0.883, 20.144], [6.72, 5.86, 18.51], [10.23, 1.02, 14.901], [3.553, 8.003, 13.325], [4.662, 4.528, 20.269], [4.729, 0.939, 16.553], [4.157, 6.774, 17.938], [0.669, 5.178, 14.134], [2.561, -0.19, 17.944], [2.545, 9.257, 12.9], [3.102, 8.486, 16.153], [8.031, 3.363, 16.515], [10.022, 4.27, 20.216], [1.124, 8.296, 12.16]]}, "run_times": ["melt and quench of 2 cells with the learned potential PET-MAD, 64 runs (170 atoms): 2,516 to 6,238 s each on 4 vCPUs (AMD EPYC, Intel Xeon).", "r²SCAN relaxation, 128 runs (170 atoms): 104 to 777 s each on 16 vCPUs (AMD EPYC, Intel Xeon).", "HSE06 single point, 4 runs (170 atoms): 717 to 987 s each on 16 vCPUs (AMD EPYC, Intel Xeon)."]}